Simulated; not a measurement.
{"material": "amorphous SiO₂/largely crystalline HfO₂ with an oxide layer of 75% Ra and 25% Y", "family": "dipole layers between amorphous silica and largely crystalline hafnia", "design": {"dopant": "Ra", "codopant": "Y", "share": 25}, "added_cations_1e14_per_cm2": {"Ra": 5.44, "Y": 1.81}, "method": "Learned potentials made this structure. NEP89 quenched the two films, and PET-MAD relaxed them, and then, with every mass set to 25 u, melted the middle of the stack at 5000 K, held it at 3200 K for 4.5 ps, cooled it to 1400 K in 9 ps and then to 100 K, and relaxed it. r²SCAN at 500 eV (PAW, Γ point, dipole correction) then relaxed it for up to 12 steps, towards 0.12 eV/Å. Atoms tagged 0 stayed where the potentials put them, and those tagged 2 moved as one body. The undoped stacks' and crystalline oxides' values were calculated beforehand in the DFT code, with the same PAW files. A threshold shift is the vacuum step of a blank, which is the same stack with a layer of HfO₂, less this stack's.", "check_against_measurements": "This method missed its check: for six elements, differences between mean shifts were 0.32 V off, where 0.25 was allowed and predicting no change gives 0.44. That supports a large change's direction, and not its size. The other quantities are unchecked. No measured shift was compared for Ra. Measured with Y alone, in other stacks: −0.14 V for 0.1 nm of its oxide, and −0.22 V for 0.7 nm (Zheng et al., IEEE Transactions on Electron Devices, 2022).", "limits": "There is no silicon channel, gate metal or fixed charge, and the layer was put at the interface by hand. The potentials have no explicit long-range electrostatics. PET-MAD's energies favour large dipoles more than r²SCAN's do, so it probably exaggerates differences between layers. The slab's free faces can set its gap. The melt's height is fixed by an assumed volume for each oxide, which the added thickness mostly repeats.", "note": "This is one small glass. Its step scatters from glass to glass by 0.6 to 1.2 V, depending on the layer, so only the mean of many is a prediction. A state's shares are as the DFT code divides it among the atoms, and another division would give other shares.", "zero_of_the_shifts": "The blank only adds HfO₂ to HfO₂, which should shift nothing, yet its vacuum step lies 0.26 ± 0.05 V from that of the stack with no layer, for an unknown cause. So the zero of these shifts is unsure by about that much, and those from the blank were mostly more negative than the measured ones.", "threshold_shift_of_all_cells_V": {"mean": -0.952, "standard_error": 0.089, "cells": 128, "mean_from_the_stack_with_no_layer": -0.687}, "r2SCAN": {"vacuum_step_hafnia_less_silica_eV": -0.229, "slab_gap_eV": 4.01, "highest_filled_state_shares": {"Si": 0.0, "O": 0.95, "Hf": 0.03, "Y": 0.0, "Ra": 0.01}, "lowest_empty_state_shares": {"Si": 0.2, "O": 0.68, "Hf": 0.03, "Y": 0.01, "Ra": 0.09}, "threshold_shift_V": -1.913, "largest_force_left_eV_per_angstrom": 0.091, "dopants": {"Ra": {"effective_coordination_number": 6.68, "oxygen_bond_angstrom": 2.821, "share_of_its_oxygens_on_Si": 0.3, "share_of_its_oxygens_on_Hf": 0.76}, "Y": {"effective_coordination_number": 5.34, "oxygen_bond_angstrom": 2.282, "share_of_its_oxygens_on_Si": 0.4, "share_of_its_oxygens_on_Hf": 0.6}}, "Si_O_Si_bridges": 43, "oxygens_on_one_Si": 10, "O_O_bonds": 0}, "structure_from_the_learned_potentials": {"cell_angstrom": [10.5, 10.5, 30.0], "elements": "Si Si O O O Si O Si Si O O Si O O Si O O O O O O Si O O Si Si Si Si O O O Si O O O O Si O Si O O O O O Si O O O Si O O Si O Si O O Si O O O Si O Si O O O O O Si O Si O Hf O Hf O O O O O O O O O Hf Hf Hf Hf O O O O O O O Hf Hf Hf O O O O O Hf Hf O O O O Hf O Hf O O O Hf O Hf Hf O Hf O O Hf O O O O Hf Hf Hf O Hf O O O O O Hf O Hf O O O O Y Ra Ra O O O Ra Ra O O Ra O Ra Y O O", "tags": "11010011101110000100101101000010011000100000001101111100010111110011101111111111112121212122211211222122222122221212212212121221212111212111122211111111111111111", "positions_angstrom": [[10.299, 6.659, 11.949], [5.681, 7.49, 9.624], [6.332, 1.3, 5.312], [6.308, 2.657, 13.306], [5.314, 8.679, 8.519], [4.929, 1.329, 6.166], [4.258, 1.487, 12.062], [7.457, 3.031, 10.341], [7.897, 3.194, 13.328], [9.841, 3.925, 7.039], [5.857, 3.256, 10.784], [6.762, 8.482, 17.333], [0.761, 2.795, 11.388], [1.359, 10.039, 5.558], [8.41, 9.022, 7.506], [3.289, 8.158, 5.739], [5.456, 6.79, 6.535], [10.206, 6.145, 13.47], [3.045, 9.826, 7.752], [9.927, 9.384, 7.077], [4.404, 6.566, 10.121], [8.284, 3.799, 7.501], [2.181, 0.938, 10.364], [8.012, 4.431, 14.394], [10.483, 0.13, 6.204], [1.328, 9.433, 12.75], [7.74, 1.018, 6.086], [6.879, 6.454, 7.23], [4.402, 2.863, 6.246], [0.426, 1.409, 7.074], [8.798, 1.992, 13.85], [3.821, 6.833, 6.518], [3.861, 0.31, 5.475], [7.607, 1.404, 10.028], [8.226, 3.491, 11.72], [8.003, 7.577, 6.901], [0.567, 2.962, 7.465], [3.082, 6.84, 7.996], [0.683, 1.189, 10.913], [7.867, 2.301, 7.073], [8.279, 9.181, 9.098], [9.19, 0.723, 5.333], [6.716, 6.516, 8.849], [3.444, 5.372, 5.891], [4.472, 10.071, 8.525], [1.948, 3.514, 6.891], [8.154, 9.792, 11.551], [4.447, 10.353, 10.105], [2.856, 9.693, 6.121], [2.893, 9.705, 12.217], [10.007, 0.581, 9.992], [3.384, 5.738, 9.169], [6.359, 8.002, 10.994], [8.483, 0.006, 10.118], [8.104, 3.951, 9.092], [0.556, 2.949, 9.083], [3.469, 4.04, 6.841], [1.241, 9.376, 14.326], [7.447, 10.14, 6.868], [7.6, 7.946, 13.364], [5.088, 2.895, 12.2], [0.86, 7.989, 12.014], [0.888, 4.07, 10.307], [0.064, 5.297, 11.005], [3.98, 4.497, 8.346], [5.157, 0.792, 7.699], [2.238, 4.935, 10.016], [7.727, 8.381, 18.683], [3.439, 0.372, 11.222], [7.414, 4.981, 6.805], [7.762, 8.186, 11.799], [8.958, 7.244, 11.249], [4.722, 5.524, 17.559], [10.296, 7.439, 15.973], [4.146, 6.703, 20.469], [2.612, 2.917, 15.679], [6.435, 0.234, 20.322], [5.844, 3.694, 16.757], [1.305, 5.249, 16.845], [9.074, 0.348, 20.092], [6.062, 7.014, 17.18], [4.981, 1.48, 15.652], [2.397, 9.444, 24.68], [7.691, 1.234, 16.421], [2.395, 2.76, 23.154], [1.569, 3.224, 17.449], [5.895, 8.009, 23.16], [0.661, 8.345, 20.3], [4.146, 6.606, 22.674], [0.165, 6.222, 19.833], [9.397, 9.441, 24.684], [7.645, 9.128, 22.867], [2.395, 1.384, 24.626], [0.631, 8.331, 18.358], [5.931, 2.928, 21.047], [4.148, 0.095, 24.251], [4.122, 3.387, 20.068], [0.007, 6.416, 17.661], [2.396, 6.635, 24.629], [0.646, 9.128, 22.864], [0.648, 6.607, 22.673], [2.499, 7.866, 21.014], [0.645, 3.878, 22.861], [5.896, 2.761, 23.154], [7.647, 0.094, 24.252], [2.393, 4.193, 24.68], [7.644, 6.608, 22.673], [9.422, 2.847, 21.05], [4.144, 1.357, 22.67], [7.646, 5.344, 24.253], [0.648, 1.356, 22.668], [9.396, 2.76, 23.154], [1.276, 10.225, 20.445], [5.897, 4.189, 24.683], [9.293, 8.151, 21.068], [4.145, 5.344, 24.255], [7.647, 1.356, 22.669], [5.955, 1.458, 17.372], [0.646, 5.344, 24.252], [9.396, 6.631, 24.627], [0.483, 1.503, 20.21], [4.146, 3.878, 22.866], [5.28, 5.146, 19.663], [9.396, 8.01, 23.158], [0.49, 3.671, 19.204], [4.149, 9.131, 22.863], [9.396, 1.38, 24.622], [8.771, 5.522, 17.232], [2.397, 8.011, 23.157], [7.614, 1.848, 20.439], [0.647, 0.095, 24.25], [7.724, 8.644, 16.034], [7.649, 9.215, 20.454], [2.22, 2.684, 20.953], [5.895, 9.438, 24.688], [3.353, 4.042, 18.271], [9.396, 4.191, 24.681], [2.869, 5.126, 20.744], [4.443, 3.392, 15.173], [4.589, 1.836, 18.889], [0.987, 4.674, 20.79], [5.897, 1.378, 24.621], [7.646, 3.878, 22.864], [5.893, 6.63, 24.629], [5.806, 9.822, 17.517], [8.291, 3.394, 16.615], [10.206, 10.253, 16.594], [7.831, 5.439, 20.157], [0.551, 0.316, 12.286], [5.89, 7.918, 20.928], [3.735, 7.016, 18.576], [0.628, 3.328, 13.987], [3.863, 10.065, 19.724], [4.098, 5.343, 15.69], [7.494, 2.656, 18.659], [6.753, 10.468, 14.232], [10.366, 2.822, 16.403], [2.183, 6.988, 14.906], [8.495, 6.705, 15.024], [4.145, 3.836, 13.104], [1.28, 1.381, 18.362]]}, "structure_after_r2SCAN": {"cell_angstrom": [10.5, 10.5, 30.0], "elements": "Si Si O O O Si O Si Si O O Si O O Si O O O O O O Si O O Si Si Si Si O O O Si O O O O Si O Si O O O O O Si O O O Si O O Si O Si O O Si O O O Si O Si O O O O O Si O Si O Hf O Hf O O O O O O O O O Hf Hf Hf Hf O O O O O O O Hf Hf Hf O O O O O Hf Hf O O O O Hf O Hf O O O Hf O Hf Hf O Hf O O Hf O O O O Hf Hf Hf O Hf O O O O O Hf O Hf O O O O Y Ra Ra O O O Ra Ra O O Ra O Ra Y O O", "tags": "11010011101110000100101101000010011000100000001101111100010111110011101111111111112121212122211211222122222122221212212212121221212111212111122211111111111111111", "positions_angstrom": [[10.302, 6.625, 11.852], [5.68, 7.49, 9.628], [6.332, 1.3, 5.312], [6.343, 2.599, 13.273], [5.314, 8.679, 8.519], [4.929, 1.329, 6.166], [4.325, 1.391, 12.074], [7.465, 3.011, 10.335], [7.947, 3.091, 13.288], [9.841, 3.925, 7.039], [5.858, 3.201, 10.745], [6.844, 8.288, 17.234], [0.774, 2.77, 11.404], [1.359, 10.039, 5.558], [8.41, 9.022, 7.506], [3.289, 8.158, 5.739], [5.456, 6.79, 6.535], [10.217, 6.085, 13.354], [3.045, 9.826, 7.752], [9.927, 9.384, 7.077], [4.405, 6.567, 10.116], [8.284, 3.799, 7.501], [2.206, 0.95, 10.372], [8.123, 4.287, 14.382], [10.483, 0.13, 6.204], [1.38, 9.312, 12.679], [7.74, 1.018, 6.086], [6.879, 6.454, 7.23], [4.402, 2.863, 6.246], [0.426, 1.409, 7.074], [8.859, 1.865, 13.694], [3.821, 6.833, 6.518], [3.861, 0.31, 5.475], [7.631, 1.385, 10.009], [8.228, 3.486, 11.691], [8.003, 7.577, 6.901], [0.567, 2.962, 7.465], [3.082, 6.84, 7.996], [0.709, 1.154, 10.956], [7.867, 2.301, 7.073], [8.279, 9.181, 9.098], [9.19, 0.723, 5.333], [6.716, 6.516, 8.849], [3.444, 5.372, 5.891], [4.472, 10.071, 8.525], [1.948, 3.514, 6.891], [8.176, 9.752, 11.549], [4.47, 10.369, 10.082], [2.856, 9.693, 6.121], [2.925, 9.605, 12.117], [10.029, 0.572, 10.009], [3.379, 5.733, 9.184], [6.368, 7.996, 10.981], [8.507, -0.008, 10.137], [8.104, 3.951, 9.092], [0.556, 2.949, 9.083], [3.469, 4.04, 6.841], [1.328, 9.17, 14.241], [7.447, 10.14, 6.868], [7.644, 7.824, 13.304], [5.12, 2.825, 12.176], [0.892, 7.914, 11.875], [0.899, 4.031, 10.313], [0.05, 5.276, 10.894], [3.98, 4.497, 8.346], [5.157, 0.792, 7.699], [2.267, 4.9, 10.036], [7.786, 8.149, 18.595], [3.455, 0.336, 11.216], [7.414, 4.981, 6.805], [7.794, 8.133, 11.759], [8.969, 7.22, 11.134], [4.836, 5.312, 17.481], [10.348, 7.2, 15.911], [4.302, 6.432, 20.406], [2.676, 2.719, 15.587], [6.607, -0.031, 20.261], [5.915, 3.492, 16.677], [1.353, 5.001, 16.786], [9.234, 0.098, 19.98], [6.169, 6.812, 17.016], [5.031, 1.294, 15.576], [2.555, 9.132, 24.614], [7.764, 1.074, 16.359], [2.552, 2.448, 23.088], [1.665, 2.968, 17.377], [6.052, 7.697, 23.094], [0.811, 8.076, 20.232], [4.303, 6.294, 22.608], [0.32, 5.938, 19.775], [9.554, 9.128, 24.618], [7.802, 8.816, 22.801], [2.552, 1.072, 24.56], [0.67, 8.093, 18.311], [6.086, 2.662, 20.994], [4.305, -0.217, 24.185], [4.262, 3.14, 19.993], [0.079, 6.198, 17.601], [2.553, 6.322, 24.563], [0.803, 8.816, 22.798], [0.806, 6.295, 22.607], [2.648, 7.586, 20.957], [0.803, 3.566, 22.795], [6.053, 2.449, 23.088], [7.804, -0.218, 24.186], [2.55, 3.881, 24.614], [7.801, 6.296, 22.607], [9.575, 2.578, 20.992], [4.302, 1.045, 22.604], [7.803, 5.032, 24.187], [0.805, 1.044, 22.602], [9.553, 2.448, 23.088], [1.443, 9.947, 20.387], [6.054, 3.877, 24.617], [9.444, 7.888, 21.0], [4.302, 5.032, 24.189], [7.804, 1.044, 22.603], [6.017, 1.253, 17.285], [0.804, 5.032, 24.186], [9.553, 6.319, 24.561], [0.63, 1.2, 20.104], [4.303, 3.566, 22.8], [5.41, 4.889, 19.582], [9.553, 7.698, 23.092], [0.659, 3.376, 19.162], [4.306, 8.818, 22.797], [9.553, 1.068, 24.556], [8.837, 5.307, 17.26], [2.554, 7.698, 23.091], [7.763, 1.59, 20.358], [0.804, -0.217, 24.184], [7.83, 8.499, 15.965], [7.792, 8.935, 20.373], [2.394, 2.394, 20.895], [6.052, 9.126, 24.622], [3.463, 3.81, 18.205], [9.554, 3.879, 24.615], [3.007, 4.862, 20.693], [4.495, 3.214, 15.111], [4.716, 1.606, 18.831], [1.131, 4.391, 20.73], [6.054, 1.066, 24.555], [7.804, 3.566, 22.798], [6.05, 6.317, 24.563], [5.879, 9.61, 17.42], [8.379, 3.192, 16.592], [10.254, 10.042, 16.531], [7.968, 5.184, 20.071], [0.604, 0.22, 12.277], [6.049, 7.646, 20.881], [3.896, 6.81, 18.532], [0.632, 3.367, 14.031], [4.041, 9.828, 19.779], [4.135, 5.15, 15.645], [7.598, 2.441, 18.608], [6.883, 10.375, 14.177], [10.44, 2.579, 16.375], [2.214, 6.772, 14.788], [8.529, 6.578, 14.982], [4.145, 3.754, 13.044], [1.412, 1.106, 18.27]]}, "run_times": ["melt and quench of 2 cells with the learned potential PET-MAD, 64 runs (161 atoms): 4,298 to 8,013 s each on 4 vCPUs (AMD EPYC).", "r²SCAN relaxation, 128 runs (161 atoms): 317 to 2,439 s each on 16 vCPUs (AMD EPYC, Intel Xeon).", "HSE06 single point, 4 runs (161 atoms): 705 to 939 s each on 16 vCPUs (AMD EPYC, Intel Xeon)."]}